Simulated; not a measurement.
{"material": "Re on H-terminated diamond(110)", "family": "contacts to diamond", "design": {"semiconductor": "diamond", "face": "(110)", "contact": "Re", "termination": "H"}, "name": "Re on H-terminated diamond(110)", "semiconductor": "diamond", "semiconductor_face": "(110)", "contact": "Re", "contact_structure": "hcp", "contact_space_group": "P6_3/mmc", "spin": "none, so any magnetic order is left out", "terminating_element": "H", "segregated_element": null, "method": "Periodic cells of alternating semiconductor and contact, each with two interfaces and its own orientation of the contact, which takes the strain. The learned potential PET-MAD chose each cell's endings and arrangement. Our DFT code then relaxed all but the semiconductor's middle in r²SCAN (PAW, 480 eV). A barrier joins r²SCAN's Fermi level to the bulk's HSE06 band edges through the electrostatic potential in that middle, with spin–orbit coupling in the valence edge. It and the interface energy are means of the cell's two interfaces. The interface energy is against the bulk semiconductor and the strained contact, whose strain energy is the learned potential's, at the chemical potentials given, which are in the middle of any range that is left free, and against the pure element for any added atoms. That with no reservoir has each cell at the potentials that favour it least, of those that the two crystals allow. A relaxation has settled once its forces are under 0.12 eV/Å and the next step promises under 0.03 eV, or once they are under 0.35 eV/Å and two steps have gained under 0.03 eV.", "check_against_measurements": {"summary": "This method failed its comparison with measurements on such contacts. Against published hole barriers of 38 contacts on bare or terminated diamond, it was 0.62 eV off (root mean square), and 0.31 eV too high on average. The difference between two contacts or terminations was 0.66 eV off, which ties with the 0.67 eV of predicting none. Compounds and interface energies are unchecked. That comparison came before terminated faces were made to keep their order, and a rerun of most of those cases was no better. The calculated gap is 5.30 eV, against a measured 5.47 (as quoted by Baumann and Nemanich, Journal of Applied Physics 83, 2072, 1998). So these values are this method's, and aren't known to be a real contact's.", "properties": {}}, "notes": ["every interface is clean and at 0 K; the search lets the outer 3 to 4 Å of each crystal mix, which for a reactive metal can take up most or all of the contact, as that may be only 11 Å thick", "the search is short and can miss the lowest arrangement, and the barriers have no image lowering or band bending", "the k-mesh is shifted to leave out the zone's centre, so states at a band's very edge aren't sampled; a negative barrier means that the Fermi level lies in the band, and its size is rough", "VASP supplied the band edges' small steps from the k-mesh to the true extrema, and the spin–orbit shift", "each face has one terminating atom for each of its outer atoms, and the search favoured arrangements that keep that layer on it under the contact"], "caution": "Some of these results are doubtful; see the notes after them.", "electron_barrier_eV": 4.85, "hole_barrier_eV": 0.44, "hse06_band_gap_eV": 5.3, "interface_energy_J_per_m2": 1.98, "interface_energy_with_no_reservoir_J_per_m2": 1.98, "values_are": "means over the cells", "cells_without_a_result": 0, "barrier_standard_error_eV": 0.1, "barrier_standard_error_is": "from the 0.14 eV by which such a contact's cells usually scatter", "chemical_potentials_against_the_elements_eV": {"C": 0.0, "Re": 0.0}, "cells": [{"contact_face": "(0001)", "contact_strains_percent": [5.4, -3.2], "area_angstrom2": 53.8, "formula": "C192H24Re48", "electron_barrier_eV": 4.83, "hole_barrier_eV": 0.47, "interface_energy_J_per_m2": 1.84, "k_mesh": [6, 4, 1], "largest_force_eV_per_angstrom": 0.169, "relaxation_settled": true, "thickest_mixed_layer_angstrom": 0.0, "contact_atoms": 48, "contact_atoms_over_3.6_angstrom_from_the_semiconductors": 48, "structure_from_the_learned_potential": {"lattice_angstrom": [[5.035, 0.0, 0.0], [0.0, 10.682, 0.0], [1.655, 1.19, 37.371]], "species": ["Re", "Re", "Re", "Re", "Re", "Re", "Re", "Re", "Re", "Re", "Re", "Re", "Re", "Re", "Re", "Re", "H", "H", "H", "H", "H", "H", "H", "H", "H", "H", "H", "H", "C", "C", "C", "C", "C", "C", "C", "C", "C", "C", "C", "C", "C", "C", "C", "C", "C", "C", "C", "C", "C", "C", "C", "C", "C", "C", "C", "C", "C", "C", "C", "C", "C", "C", "C", "C", "C", "C", "C", "C", "C", "C", "C", "C", "C", "C", "C", "C", "C", "C", "C", "C", "C", "C", "C", "C", "C", "C", "C", "C", "C", "C", "C", "C", "C", "C", "C", "C", "C", "C", "C", "C", "C", "C", "C", "C", "C", "C", "C", "C", "C", "C", "C", "C", "C", "C", "C", "C", "C", "C", "C", "C", "C", "C", "C", "C", "C", "C", "C", "C", "C", "C", "C", "C", "C", "C", "C", "C", "C", "C", "C", "C", "C", "C", "C", "C", "C", "C", "C", "C", "C", "C", "C", "C", "C", "C", "C", "C", "C", "C", "C", "C", "C", "C", "C", "C", "C", "C", "C", "C", "C", "C", "C", "C", "C", "C", "C", "C", "C", "C", "C", "C", "C", "C", "C", "C", "C", "C", "C", "C", "C", "C", "C", "C", "C", "C", "C", "C", "C", "C", "C", "C", "C", "C", "C", "C", "C", "C", "C", "C", "C", "C", "C", "C", "C", "C", "C", "C", "C", "C", "C", "C", "H", "H", "H", "H", "H", "H", "H", "H", "H", "H", "H", "H", "Re", "Re", "Re", "Re", "Re", "Re", "Re", "Re", "Re", "Re", "Re", "Re", "Re", "Re", "Re", "Re", "Re", "Re", "Re", "Re", "Re", "Re", "Re", "Re", "Re", "Re", "Re", "Re", "Re", "Re", "Re", "Re"], "cartesian_positions_angstrom": [[2.793, 0.888, -15.319], [0.276, 7.564, -15.318], [2.793, 3.559, -15.318], [2.792, 8.899, -15.317], [0.274, 4.894, -15.319], [0.276, 10.234, -15.315], [0.274, 2.223, -15.316], [2.792, 6.228, -15.315], [1.921, 2.218, -13.231], [4.436, 8.894, -13.228], [1.925, 10.23, -13.227], [4.441, 6.226, -13.228], [4.437, 0.884, -13.227], [1.916, 4.889, -13.228], [4.439, 3.554, -13.227], [1.92, 7.56, -13.223], [1.252, 8.332, -10.334], [1.26, 4.764, -10.331], [0.004, 3.255, -10.333], [3.777, 1.218, -10.334], [1.258, 1.214, -10.323], [3.779, 8.33, -10.334], [0.005, 10.362, -10.321], [0.004, 6.804, -10.323], [3.781, 4.76, -10.327], [2.52, 10.345, -10.34], [2.524, 3.25, -10.326], [2.528, 6.799, -10.328], [1.26, 5.359, -9.409], [3.777, 8.919, -9.41], [1.257, 1.806, -9.404], [-0.001, 2.658, -9.413], [1.256, 8.917, -9.409], [5.035, 9.77, -9.402], [5.033, 6.205, -9.405], [3.776, 1.806, -9.409], [3.776, 5.355, -9.41], [2.516, 2.655, -9.408], [2.515, 9.765, -9.409], [2.521, 6.208, -9.406], [0.001, 0.005, -8.177], [2.516, 0.002, -8.184], [1.259, 4.446, -8.181], [1.258, 0.889, -8.181], [-0.001, 3.563, -8.18], [5.036, 7.126, -8.182], [3.777, 0.888, -8.184], [3.777, 8.009, -8.178], [2.521, 7.124, -8.183], [1.262, 8.007, -8.177], [2.521, 3.566, -8.181], [3.779, 4.45, -8.18], [5.036, 2.672, -6.919], [2.52, 9.796, -6.92], [1.26, 1.782, -6.922], [5.036, 6.234, -6.922], [3.776, 1.781, -6.922], [1.257, 8.906, -6.92], [-0.002, 9.796, -6.921], [1.258, 5.341, -6.922], [2.518, 2.673, -6.922], [2.517, 6.233, -6.922], [3.778, 8.903, -6.921], [3.778, 5.342, -6.92], [1.259, 0.891, -5.665], [3.776, 0.891, -5.664], [5.037, 3.559, -5.659], [2.515, 7.124, -5.662], [2.517, -0.0, -5.66], [5.035, 7.122, -5.664], [1.256, 8.016, -5.662], [3.777, 4.451, -5.662], [5.036, -0.0, -5.662], [1.26, 4.452, -5.664], [3.776, 8.014, -5.663], [2.519, 3.559, -5.662], [2.517, 9.79, -4.406], [3.777, 1.782, -4.406], [5.036, 2.67, -4.401], [2.518, 6.232, -4.405], [1.259, 1.782, -4.406], [5.036, 6.232, -4.406], [0.001, 9.792, -4.404], [1.259, 8.902, -4.403], [1.259, 5.343, -4.404], [3.778, 8.903, -4.402], [3.777, 5.343, -4.406], [2.518, 2.67, -4.405], [0.0, 7.121, -3.147], [3.777, 4.451, -3.147], [0.0, 0.0, -3.147], [3.777, 8.011, -3.147], [0.0, 3.561, -3.147], [3.777, 0.89, -3.147], [2.518, 7.121, -3.147], [1.259, 4.451, -3.147], [2.518, 0.0, -3.147], [1.259, 8.011, -3.147], [2.518, 3.561, -3.147], [1.259, 0.89, -3.147], [1.259, 8.902, -1.888], [0.0, 6.231, -1.888], [1.259, 1.78, -1.888], [0.0, 9.792, -1.888], [1.259, 5.341, -1.888], [0.0, 2.67, -1.888], [3.777, 8.902, -1.888], [2.518, 6.231, -1.888], [3.777, 1.78, -1.888], [2.518, 9.792, -1.888], [3.777, 5.341, -1.888], [2.518, 2.67, -1.888], [2.518, 0.0, -0.629], [1.259, 8.011, -0.629], [2.518, 3.561, -0.629], [1.259, 0.89, -0.629], [2.518, 7.121, -0.629], [1.259, 4.451, -0.629], [0.0, 0.0, -0.629], [3.777, 8.011, -0.629], [0.0, 3.561, -0.629], [3.777, 0.89, -0.629], [0.0, 7.121, -0.629], [3.777, 4.451, -0.629], [3.777, 1.78, 0.629], [2.518, 9.792, 0.629], [3.777, 5.341, 0.629], [2.518, 2.67, 0.629], [3.777, 8.902, 0.629], [2.518, 6.231, 0.629], [1.259, 1.78, 0.629], [0.0, 9.792, 0.629], [1.259, 5.341, 0.629], [0.0, 2.67, 0.629], [1.259, 8.902, 0.629], [0.0, 6.231, 0.629], [0.0, 3.561, 1.888], [3.777, 0.89, 1.888], [0.0, 7.121, 1.888], [3.777, 4.451, 1.888], [0.0, 0.0, 1.888], [3.777, 8.011, 1.888], [2.518, 3.561, 1.888], [1.259, 0.89, 1.888], [2.518, 7.121, 1.888], [1.259, 4.451, 1.888], [2.518, 0.0, 1.888], [1.259, 8.011, 1.888], [1.259, 5.341, 3.147], [0.0, 2.67, 3.147], [1.259, 8.902, 3.147], [0.0, 6.231, 3.147], [1.259, 1.78, 3.147], [0.0, 9.792, 3.147], [3.777, 5.341, 3.147], [2.518, 2.67, 3.147], [3.777, 8.902, 3.147], [2.518, 6.231, 3.147], [3.777, 1.78, 3.147], [2.518, 9.792, 3.147], [2.518, 7.121, 4.404], [5.034, 7.12, 4.406], [3.775, 0.891, 4.408], [1.255, 0.888, 4.404], [2.517, 0.006, 4.4], [5.032, 0.002, 4.405], [1.256, 4.449, 4.403], [1.258, 8.008, 4.401], [-0.002, 3.56, 4.407], [2.517, 3.562, 4.405], [3.776, 4.451, 4.404], [3.776, 8.011, 4.404], [3.772, 1.785, 5.661], [2.515, 6.232, 5.663], [-0.001, 6.226, 5.659], [1.256, 1.776, 5.664], [2.514, 9.794, 5.657], [1.256, 8.898, 5.66], [-0.001, 2.668, 5.662], [1.259, 5.337, 5.662], [3.773, 5.341, 5.663], [-0.002, 9.791, 5.662], [3.774, 8.901, 5.661], [2.511, 2.674, 5.664], [3.774, 0.895, 6.918], [3.777, 8.013, 6.919], [1.256, 8.014, 6.922], [2.516, 7.124, 6.921], [1.254, 0.892, 6.926], [3.777, 4.452, 6.921], [5.035, 7.117, 6.916], [-0.004, -0.002, 6.922], [2.515, 10.686, 6.915], [-0.004, 3.558, 6.919], [1.255, 4.448, 6.921], [2.518, 3.564, 6.922], [3.772, 8.908, 8.176], [-0.002, 9.788, 8.185], [3.771, 1.788, 8.178], [2.513, 9.792, 8.174], [1.258, 1.786, 8.183], [2.514, 6.227, 8.178], [1.256, 5.343, 8.179], [3.771, 5.344, 8.179], [1.257, 8.904, 8.184], [-0.005, 6.225, 8.176], [2.514, 2.675, 8.183], [-0.003, 2.668, 8.18], [2.513, 0.027, 9.4], [-0.006, 0.023, 9.41], [3.779, 7.99, 9.399], [2.512, 3.583, 9.413], [1.253, 4.433, 9.405], [-0.002, 3.582, 9.405], [2.517, 7.144, 9.403], [1.258, 7.992, 9.414], [0.002, 7.14, 9.403], [3.775, 4.429, 9.404], [1.253, 0.875, 9.411], [3.772, 0.874, 9.403], [3.78, 8.578, 10.32], [1.252, 5.021, 10.326], [2.516, 10.112, 10.317], [-0.004, 10.114, 10.335], [2.513, 2.989, 10.335], [0.004, 2.987, 10.323], [5.041, 6.557, 10.329], [1.26, 1.46, 10.337], [1.262, 8.583, 10.337], [3.778, 5.022, 10.326], [2.518, 6.551, 10.325], [3.764, 1.468, 10.323], [1.93, 6.094, 13.253], [4.448, 2.088, 13.253], [4.452, 10.1, 13.257], [1.933, 3.422, 13.257], [4.447, 7.43, 13.26], [1.928, 8.765, 13.257], [4.444, 4.76, 13.256], [1.93, 0.754, 13.261], [1.057, 4.755, 15.347], [1.058, 7.426, 15.348], [3.577, 0.75, 15.348], [3.576, 3.421, 15.348], [3.575, 8.762, 15.35], [1.056, 2.086, 15.35], [3.573, 6.091, 15.35], [1.058, 10.097, 15.351], [1.926, 6.089, 17.606], [4.444, 4.754, 17.604], [1.926, 8.759, 17.606], [4.445, 7.424, 17.604], [1.928, 0.748, 17.604], [4.445, 10.095, 17.606], [1.927, 3.419, 17.604], [4.445, 2.084, 17.606], [3.577, 6.088, 19.797], [1.059, 4.753, 19.796], [3.578, 8.758, 19.796], [1.059, 7.424, 19.798], [3.577, 0.747, 19.798], [1.06, 10.094, 19.798], [3.577, 3.418, 19.798], [1.061, 2.082, 19.796]]}, "structure_relaxed_in_r2scan": {"lattice_angstrom": [[5.035, 0.0, 0.0], [0.0, 10.682, 0.0], [1.653, 1.2, 37.454]], "species": ["Re", "Re", "Re", "Re", "Re", "Re", "Re", "Re", "Re", "Re", "Re", "Re", "Re", "Re", "Re", "Re", "H", "H", "H", "H", "H", "H", "H", "H", "H", "H", "H", "H", "C", "C", "C", "C", "C", "C", "C", "C", "C", "C", "C", "C", "C", "C", "C", "C", "C", "C", "C", "C", "C", "C", "C", "C", "C", "C", "C", "C", "C", "C", "C", "C", "C", "C", "C", "C", "C", "C", "C", "C", "C", "C", "C", "C", "C", "C", "C", "C", "C", "C", "C", "C", "C", "C", "C", "C", "C", "C", "C", "C", "C", "C", "C", "C", "C", "C", "C", "C", "C", "C", "C", "C", "C", "C", "C", "C", "C", "C", "C", "C", "C", "C", "C", "C", "C", "C", "C", "C", "C", "C", "C", "C", "C", "C", "C", "C", "C", "C", "C", "C", "C", "C", "C", "C", "C", "C", "C", "C", "C", "C", "C", "C", "C", "C", "C", "C", "C", "C", "C", "C", "C", "C", "C", "C", "C", "C", "C", "C", "C", "C", "C", "C", "C", "C", "C", "C", "C", "C", "C", "C", "C", "C", "C", "C", "C", "C", "C", "C", "C", "C", "C", "C", "C", "C", "C", "C", "C", "C", "C", "C", "C", "C", "C", "C", "C", "C", "C", "C", "C", "C", "C", "C", "C", "C", "C", "C", "C", "C", "C", "C", "C", "C", "C", "C", "C", "C", "C", "C", "C", "C", "C", "C", "H", "H", "H", "H", "H", "H", "H", "H", "H", "H", "H", "H", "Re", "Re", "Re", "Re", "Re", "Re", "Re", "Re", "Re", "Re", "Re", "Re", "Re", "Re", "Re", "Re", "Re", "Re", "Re", "Re", "Re", "Re", "Re", "Re", "Re", "Re", "Re", "Re", "Re", "Re", "Re", "Re"], "cartesian_positions_angstrom": [[2.809, 0.885, -15.348], [0.291, 7.561, -15.347], [2.809, 3.556, -15.348], [2.809, 8.896, -15.347], [0.291, 4.891, -15.348], [0.291, 10.232, -15.348], [0.291, 2.22, -15.348], [2.809, 6.226, -15.348], [1.906, 2.221, -13.262], [4.423, 8.897, -13.262], [1.906, 10.232, -13.261], [4.424, 6.226, -13.262], [4.423, 0.885, -13.26], [1.905, 4.891, -13.261], [4.424, 3.555, -13.261], [1.906, 7.561, -13.262], [1.255, 8.335, -10.337], [1.26, 4.773, -10.34], [0.002, 3.236, -10.338], [3.78, 1.205, -10.34], [1.258, 1.211, -10.34], [3.773, 8.34, -10.339], [0.007, 10.359, -10.338], [0.007, 6.803, -10.341], [3.779, 4.777, -10.336], [2.514, 10.367, -10.342], [2.524, 3.233, -10.338], [2.52, 6.802, -10.332], [1.258, 5.361, -9.415], [3.775, 8.925, -9.413], [1.258, 1.796, -9.415], [-0.001, 2.648, -9.413], [1.256, 8.92, -9.412], [5.035, 9.775, -9.412], [5.036, 6.215, -9.417], [3.778, 1.794, -9.416], [3.776, 5.361, -9.41], [2.519, 2.647, -9.414], [2.514, 9.778, -9.418], [2.516, 6.213, -9.41], [-0.001, 0.006, -8.183], [2.516, 0.006, -8.185], [1.259, 4.446, -8.187], [1.258, 0.888, -8.183], [0.0, 3.563, -8.186], [5.032, 7.128, -8.187], [3.776, 0.887, -8.185], [3.772, 8.008, -8.187], [2.515, 7.126, -8.183], [1.256, 8.008, -8.184], [2.52, 3.564, -8.188], [3.778, 4.448, -8.181], [5.035, 2.671, -6.92], [2.518, 9.793, -6.922], [1.26, 1.782, -6.921], [5.037, 6.236, -6.923], [3.774, 1.783, -6.923], [1.259, 8.905, -6.924], [0.0, 9.795, -6.92], [1.258, 5.341, -6.924], [2.516, 2.674, -6.922], [2.518, 6.234, -6.919], [3.777, 8.903, -6.924], [3.778, 5.345, -6.921], [1.257, 0.89, -5.665], [3.773, 0.892, -5.664], [5.036, 3.561, -5.662], [2.52, 7.123, -5.661], [2.516, -0.001, -5.663], [5.037, 7.123, -5.662], [1.261, 8.015, -5.666], [3.778, 4.454, -5.664], [5.032, 0.004, -5.663], [1.258, 4.452, -5.665], [3.778, 8.013, -5.665], [2.518, 3.564, -5.664], [2.517, 9.791, -4.403], [3.775, 1.781, -4.404], [5.035, 2.669, -4.405], [2.516, 6.232, -4.404], [1.26, 1.781, -4.406], [5.034, 6.232, -4.404], [-0.001, 9.793, -4.407], [1.257, 8.903, -4.404], [1.258, 5.342, -4.406], [3.776, 8.902, -4.406], [3.775, 5.343, -4.403], [2.518, 2.672, -4.407], [0.0, 7.121, -3.147], [3.777, 4.451, -3.147], [0.0, 0.0, -3.147], [3.777, 8.011, -3.147], [0.0, 3.561, -3.147], [3.777, 0.89, -3.147], [2.518, 7.121, -3.147], [1.259, 4.451, -3.147], [2.518, 0.0, -3.147], [1.259, 8.011, -3.147], [2.518, 3.561, -3.147], [1.259, 0.89, -3.147], [1.259, 8.902, -1.888], [0.0, 6.231, -1.888], [1.259, 1.78, -1.888], [0.0, 9.792, -1.888], [1.259, 5.341, -1.888], [0.0, 2.67, -1.888], [3.777, 8.902, -1.888], [2.518, 6.231, -1.888], [3.777, 1.78, -1.888], [2.518, 9.792, -1.888], [3.777, 5.341, -1.888], [2.518, 2.67, -1.888], [2.518, 0.0, -0.629], [1.259, 8.011, -0.629], [2.518, 3.561, -0.629], [1.259, 0.89, -0.629], [2.518, 7.121, -0.629], [1.259, 4.451, -0.629], [0.0, 0.0, -0.629], [3.777, 8.011, -0.629], [0.0, 3.561, -0.629], [3.777, 0.89, -0.629], [0.0, 7.121, -0.629], [3.777, 4.451, -0.629], [3.777, 1.78, 0.629], [2.518, 9.792, 0.629], [3.777, 5.341, 0.629], [2.518, 2.67, 0.629], [3.777, 8.902, 0.629], [2.518, 6.231, 0.629], [1.259, 1.78, 0.629], [0.0, 9.792, 0.629], [1.259, 5.341, 0.629], [0.0, 2.67, 0.629], [1.259, 8.902, 0.629], [0.0, 6.231, 0.629], [0.0, 3.561, 1.888], [3.777, 0.89, 1.888], [0.0, 7.121, 1.888], [3.777, 4.451, 1.888], [0.0, 0.0, 1.888], [3.777, 8.011, 1.888], [2.518, 3.561, 1.888], [1.259, 0.89, 1.888], [2.518, 7.121, 1.888], [1.259, 4.451, 1.888], [2.518, 0.0, 1.888], [1.259, 8.011, 1.888], [1.259, 5.341, 3.147], [0.0, 2.67, 3.147], [1.259, 8.902, 3.147], [0.0, 6.231, 3.147], [1.259, 1.78, 3.147], [0.0, 9.792, 3.147], [3.777, 5.341, 3.147], [2.518, 2.67, 3.147], [3.777, 8.902, 3.147], [2.518, 6.231, 3.147], [3.777, 1.78, 3.147], [2.518, 9.792, 3.147], [2.519, 7.122, 4.405], [5.036, 7.123, 4.406], [3.775, 0.89, 4.403], [1.258, 0.889, 4.405], [2.518, -0.001, 4.403], [5.034, -0.001, 4.403], [1.261, 4.45, 4.405], [1.261, 8.011, 4.405], [0.001, 3.561, 4.406], [2.52, 3.561, 4.406], [3.777, 4.451, 4.406], [3.777, 8.011, 4.404], [3.778, 1.778, 5.662], [2.514, 6.234, 5.664], [-0.004, 6.232, 5.664], [1.259, 1.778, 5.664], [2.517, 9.792, 5.661], [1.258, 8.902, 5.664], [0.002, 2.669, 5.664], [1.255, 5.342, 5.663], [3.772, 5.343, 5.663], [-0.001, 9.792, 5.663], [3.776, 8.901, 5.664], [2.518, 2.668, 5.664], [3.774, 0.889, 6.921], [3.777, 8.013, 6.923], [1.258, 8.014, 6.924], [2.518, 7.122, 6.924], [1.256, 0.89, 6.923], [3.775, 4.452, 6.919], [5.036, 7.12, 6.922], [-0.002, -0.003, 6.923], [2.515, 10.679, 6.921], [-0.001, 3.563, 6.918], [1.258, 4.45, 6.917], [2.517, 3.562, 6.919], [3.778, 8.905, 8.187], [0.001, 9.788, 8.188], [3.777, 1.784, 8.181], [2.518, 9.787, 8.186], [1.259, 1.785, 8.184], [2.517, 6.227, 8.186], [1.258, 5.344, 8.178], [3.776, 5.345, 8.182], [1.259, 8.906, 8.19], [0.0, 6.227, 8.184], [2.518, 2.667, 8.181], [0.0, 2.668, 8.179], [2.518, 0.018, 9.413], [0.0, 0.021, 9.415], [3.777, 7.993, 9.417], [2.515, 3.58, 9.411], [1.256, 4.435, 9.408], [-0.002, 3.579, 9.408], [2.518, 7.141, 9.413], [1.26, 7.995, 9.42], [0.002, 7.141, 9.414], [3.774, 4.432, 9.411], [1.26, 0.871, 9.412], [3.777, 0.874, 9.41], [3.776, 8.578, 10.342], [1.257, 5.023, 10.331], [2.52, 10.111, 10.335], [0.001, 10.109, 10.336], [2.517, 2.992, 10.336], [0.002, 2.994, 10.333], [5.039, 6.557, 10.34], [1.256, 1.456, 10.337], [1.26, 8.582, 10.344], [3.775, 5.02, 10.336], [2.519, 6.554, 10.338], [3.778, 1.462, 10.333], [1.944, 6.091, 13.263], [4.461, 2.084, 13.264], [4.463, 10.096, 13.263], [1.945, 3.42, 13.264], [4.462, 7.426, 13.264], [1.943, 8.761, 13.264], [4.461, 4.755, 13.264], [1.944, 0.75, 13.265], [1.041, 4.756, 15.35], [1.041, 7.426, 15.35], [3.558, 0.749, 15.35], [3.558, 3.42, 15.35], [3.559, 8.761, 15.35], [1.041, 2.085, 15.35], [3.559, 6.09, 15.35], [1.041, 10.096, 15.35], [1.958, 6.091, 17.65], [4.476, 4.756, 17.651], [1.958, 8.761, 17.651], [4.476, 7.426, 17.651], [1.958, 0.75, 17.65], [4.476, 10.096, 17.651], [1.958, 3.42, 17.651], [4.476, 2.085, 17.65], [3.544, 6.09, 19.806], [1.027, 4.755, 19.806], [3.544, 8.761, 19.806], [1.027, 7.426, 19.806], [3.544, 0.75, 19.806], [1.026, 10.096, 19.806], [3.545, 3.42, 19.806], [1.026, 2.085, 19.806]]}}, {"contact_face": "(0001)", "contact_strains_percent": [5.4, 3.3], "area_angstrom2": 35.9, "formula": "C112H16Re40", "electron_barrier_eV": 4.88, "hole_barrier_eV": 0.42, "interface_energy_J_per_m2": 2.12, "rough_electron_barriers_at_the_semiconductors_upper_and_lower_faces_from_the_field_in_its_middle_eV": [5.0, 4.76], "k_mesh": [6, 4, 1], "largest_force_eV_per_angstrom": 0.296, "relaxation_settled": true, "thickest_mixed_layer_angstrom": 0.0, "contact_atoms": 40, "contact_atoms_over_3.6_angstrom_from_the_semiconductors": 40, "structure_from_the_learned_potential": {"lattice_angstrom": [[-5.035, 0.0, 0.0], [-2.518, -7.121, 0.0], [2.028, 0.422, 38.973]], "species": ["Re", "Re", "Re", "Re", "Re", "Re", "Re", "Re", "Re", "Re", "H", "H", "H", "H", "H", "H", "H", "H", "C", "C", "C", "C", "C", "C", "C", "C", "C", "C", "C", "C", "C", "C", "C", "C", "C", "C", "C", "C", "C", "C", "C", "C", "C", "C", "C", "C", "C", "C", "C", "C", "C", "C", "C", "C", "C", "C", "C", "C", "C", "C", "C", "C", "C", "C", "C", "C", "C", "C", "C", "C", "C", "C", "C", "C", "C", "C", "C", "C", "C", "C", "C", "C", "C", "C", "C", "C", "C", "C", "C", "C", "C", "C", "C", "C", "C", "C", "C", "C", "C", "C", "C", "C", "C", "C", "C", "C", "C", "C", "C", "C", "C", "C", "C", "C", "C", "C", "C", "C", "C", "C", "C", "C", "C", "C", "C", "C", "C", "C", "C", "C", "H", "H", "H", "H", "H", "H", "H", "H", "Re", "Re", "Re", "Re", "Re", "Re", "Re", "Re", "Re", "Re", "Re", "Re", "Re", "Re", "Re", "Re", "Re", "Re", "Re", "Re", "Re", "Re", "Re", "Re", "Re", "Re", "Re", "Re", "Re", "Re"], "cartesian_positions_angstrom": [[-1.435, -2.802, -15.276], [-1.434, -5.649, -15.273], [-3.951, -1.376, -15.277], [-3.951, -4.225, -15.276], [-3.952, -7.073, -15.278], [-5.618, -4.226, -13.272], [-0.586, -1.382, -13.276], [-5.621, -7.078, -13.271], [-3.109, -5.656, -13.272], [-3.108, -2.801, -13.271], [-5.035, -3.869, -10.335], [-3.783, -5.915, -10.334], [-6.295, -5.908, -10.335], [-2.517, -0.32, -10.341], [-2.514, -3.878, -10.335], [-3.784, -2.349, -10.342], [-1.26, -2.355, -10.336], [-5.04, -0.314, -10.339], [-5.04, -4.465, -9.414], [-6.296, -5.321, -9.412], [-2.518, -4.467, -9.413], [-3.779, -5.318, -9.413], [-2.521, -0.91, -9.417], [-1.261, -1.762, -9.416], [-5.04, -0.906, -9.419], [-3.782, -1.759, -9.418], [-5.041, -3.554, -8.184], [-6.295, -6.231, -8.184], [-3.776, -6.234, -8.184], [-3.782, -2.67, -8.187], [-5.036, -7.117, -8.188], [-2.523, -3.555, -8.185], [-1.264, -2.671, -8.184], [-7.552, -7.119, -8.185], [-3.777, -1.781, -6.923], [-2.519, -0.884, -6.925], [-5.039, -4.446, -6.922], [-6.298, -5.342, -6.92], [-3.783, -5.341, -6.923], [-1.262, -1.782, -6.921], [-5.038, -0.887, -6.922], [-2.524, -4.447, -6.923], [-2.52, -7.121, -5.663], [-1.26, -2.671, -5.663], [-5.038, -7.119, -5.666], [-5.036, -3.562, -5.661], [-3.777, -2.67, -5.665], [-6.298, -6.23, -5.662], [-2.519, -3.562, -5.662], [-3.777, -6.227, -5.665], [-5.037, -0.89, -4.407], [-2.518, -0.885, -4.408], [-5.036, -4.453, -4.404], [-1.261, -1.78, -4.405], [-2.517, -4.451, -4.406], [-3.776, -5.341, -4.404], [-6.295, -5.342, -4.405], [-3.776, -1.779, -4.407], [-5.036, -3.561, -3.147], [-6.294, -6.231, -3.147], [-2.518, -3.561, -3.147], [-3.777, -6.231, -3.147], [-2.518, 0.0, -3.147], [-3.777, -2.67, -3.147], [0.0, 0.0, -3.147], [-1.259, -2.67, -3.147], [-3.777, -1.78, -1.888], [-5.036, -4.451, -1.888], [-1.259, -1.78, -1.888], [-2.518, -4.451, -1.888], [-3.777, -5.341, -1.888], [-2.518, -0.89, -1.888], [-6.294, -5.341, -1.888], [-5.036, -0.89, -1.888], [-2.518, 0.0, -0.629], [-3.777, -2.67, -0.629], [0.0, 0.0, -0.629], [-1.259, -2.67, -0.629], [-2.518, -3.561, -0.629], [-3.777, -6.231, -0.629], [-5.036, -3.561, -0.629], [-6.294, -6.231, -0.629], [-3.777, -5.341, 0.629], [-2.518, -0.89, 0.629], [-6.294, -5.341, 0.629], [-5.036, -0.89, 0.629], [-1.259, -1.78, 0.629], [-2.518, -4.451, 0.629], [-3.777, -1.78, 0.629], [-5.036, -4.451, 0.629], [-2.518, -3.561, 1.888], [-3.777, -6.231, 1.888], [-5.036, -3.561, 1.888], [-6.294, -6.231, 1.888], [0.0, 0.0, 1.888], [-1.259, -2.67, 1.888], [-2.518, 0.0, 1.888], [-3.777, -2.67, 1.888], [-1.259, -1.78, 3.147], [-2.518, -4.451, 3.147], [-3.777, -1.78, 3.147], [-5.036, -4.451, 3.147], [-6.294, -5.341, 3.147], [-5.036, -0.89, 3.147], [-3.777, -5.341, 3.147], [-2.518, -0.89, 3.147], [-6.295, -6.235, 4.404], [-1.258, -2.669, 4.405], [-3.774, -6.232, 4.402], [-5.036, -3.557, 4.405], [-3.777, -2.669, 4.405], [-2.517, -7.121, 4.405], [-2.517, -3.557, 4.404], [-5.034, -7.119, 4.402], [-6.292, -5.34, 5.658], [-1.258, -1.776, 5.66], [-3.775, -1.776, 5.663], [-5.036, -4.456, 5.658], [-3.776, -5.338, 5.659], [-2.515, -4.456, 5.658], [-2.516, -0.891, 5.66], [-5.034, -0.895, 5.659], [-5.034, -3.546, 6.886], [-2.519, -3.539, 6.882], [-1.257, -2.692, 6.881], [-6.292, -6.249, 6.885], [-5.033, -7.102, 6.887], [-2.517, -7.103, 6.884], [-3.778, -2.69, 6.887], [-3.774, -6.248, 6.885], [-1.258, -2.098, 7.799], [-5.039, -4.142, 7.804], [-6.292, -5.647, 7.8], [-2.524, -4.138, 7.801], [-3.77, -5.654, 7.806], [-2.52, -0.574, 7.809], [-5.032, -0.583, 7.8], [-3.777, -2.094, 7.807], [-4.445, -5.222, 10.769], [-1.931, -0.948, 10.769], [-1.933, -3.8, 10.77], [-4.444, -2.371, 10.77], [-6.965, -6.646, 10.773], [-1.078, -2.373, 12.77], [-6.112, -5.22, 12.772], [-3.596, -6.646, 12.772], [-3.596, -3.798, 12.772], [-3.595, -0.949, 12.774], [-4.447, -5.221, 15.01], [-1.93, -3.797, 15.009], [-4.448, -2.373, 15.009], [-1.929, -0.949, 15.01], [-6.965, -6.645, 15.009], [-6.116, -5.223, 17.138], [-3.598, -3.798, 17.138], [-1.08, -2.374, 17.139], [-3.598, -0.95, 17.138], [-3.598, -6.647, 17.138], [-4.446, -5.224, 19.331], [-1.928, -3.8, 19.332], [-4.445, -2.376, 19.332], [-1.928, -0.951, 19.332], [-6.963, -6.648, 19.332], [-6.112, -5.226, 21.461], [-3.595, -3.802, 21.461], [-1.077, -2.378, 21.46], [-3.595, -0.954, 21.461], [-3.595, -6.65, 21.46]]}, "structure_relaxed_in_r2scan": {"lattice_angstrom": [[-5.035, 0.0, 0.0], [-2.518, -7.121, 0.0], [1.962, 0.47, 38.91]], "species": ["Re", "Re", "Re", "Re", "Re", "Re", "Re", "Re", "Re", "Re", "H", "H", "H", "H", "H", "H", "H", "H", "C", "C", "C", "C", "C", "C", "C", "C", "C", "C", "C", "C", "C", "C", "C", "C", "C", "C", "C", "C", "C", "C", "C", "C", "C", "C", "C", "C", "C", "C", "C", "C", "C", "C", "C", "C", "C", "C", "C", "C", "C", "C", "C", "C", "C", "C", "C", "C", "C", "C", "C", "C", "C", "C", "C", "C", "C", "C", "C", "C", "C", "C", "C", "C", "C", "C", "C", "C", "C", "C", "C", "C", "C", "C", "C", "C", "C", "C", "C", "C", "C", "C", "C", "C", "C", "C", "C", "C", "C", "C", "C", "C", "C", "C", "C", "C", "C", "C", "C", "C", "C", "C", "C", "C", "C", "C", "C", "C", "C", "C", "C", "C", "H", "H", "H", "H", "H", "H", "H", "H", "Re", "Re", "Re", "Re", "Re", "Re", "Re", "Re", "Re", "Re", "Re", "Re", "Re", "Re", "Re", "Re", "Re", "Re", "Re", "Re", "Re", "Re", "Re", "Re", "Re", "Re", "Re", "Re", "Re", "Re"], "cartesian_positions_angstrom": [[-1.445, -2.798, -15.231], [-1.445, -5.645, -15.231], [-3.963, -1.372, -15.23], [-3.963, -4.22, -15.231], [-3.963, -7.068, -15.23], [-5.618, -4.239, -13.212], [-0.584, -1.393, -13.214], [-5.619, -7.086, -13.211], [-3.102, -5.665, -13.211], [-3.101, -2.817, -13.211], [-5.036, -3.888, -10.334], [-3.781, -5.917, -10.346], [-6.299, -5.91, -10.34], [-2.528, -0.328, -10.344], [-2.515, -3.891, -10.333], [-3.792, -2.35, -10.347], [-1.27, -2.353, -10.341], [-5.043, -0.332, -10.344], [-5.039, -4.477, -9.409], [-6.299, -5.327, -9.415], [-2.522, -4.476, -9.408], [-3.78, -5.33, -9.419], [-2.528, -0.911, -9.415], [-1.27, -1.765, -9.417], [-5.046, -0.912, -9.416], [-3.787, -1.764, -9.422], [-5.038, -3.557, -8.185], [-6.306, -6.236, -8.187], [-3.786, -6.242, -8.19], [-3.782, -2.67, -8.19], [-5.047, -7.121, -8.185], [-2.525, -3.557, -8.187], [-1.264, -2.676, -8.188], [-7.561, -7.124, -8.185], [-3.778, -1.781, -6.926], [-2.518, -0.895, -6.924], [-5.042, -4.451, -6.923], [-6.302, -5.343, -6.924], [-3.784, -5.348, -6.928], [-1.26, -1.786, -6.924], [-5.04, -0.894, -6.922], [-2.529, -4.449, -6.923], [-2.525, -7.126, -5.663], [-1.257, -2.669, -5.661], [-5.045, -7.127, -5.665], [-5.03, -3.556, -5.667], [-3.772, -2.668, -5.667], [-6.304, -6.234, -5.665], [-2.513, -3.558, -5.665], [-3.786, -6.236, -5.665], [-5.042, -0.893, -4.403], [-2.527, -0.891, -4.403], [-5.034, -4.449, -4.408], [-1.266, -1.778, -4.404], [-2.517, -4.451, -4.407], [-3.774, -5.342, -4.406], [-6.29, -5.341, -4.407], [-3.782, -1.782, -4.407], [-5.036, -3.561, -3.147], [-6.294, -6.231, -3.147], [-2.518, -3.561, -3.147], [-3.777, -6.231, -3.147], [-2.518, 0.0, -3.147], [-3.777, -2.67, -3.147], [0.0, 0.0, -3.147], [-1.259, -2.67, -3.147], [-3.777, -1.78, -1.888], [-5.036, -4.451, -1.888], [-1.259, -1.78, -1.888], [-2.518, -4.451, -1.888], [-3.777, -5.341, -1.888], [-2.518, -0.89, -1.888], [-6.294, -5.341, -1.888], [-5.036, -0.89, -1.888], [-2.518, 0.0, -0.629], [-3.777, -2.67, -0.629], [0.0, 0.0, -0.629], [-1.259, -2.67, -0.629], [-2.518, -3.561, -0.629], [-3.777, -6.231, -0.629], [-5.036, -3.561, -0.629], [-6.294, -6.231, -0.629], [-3.777, -5.341, 0.629], [-2.518, -0.89, 0.629], [-6.294, -5.341, 0.629], [-5.036, -0.89, 0.629], [-1.259, -1.78, 0.629], [-2.518, -4.451, 0.629], [-3.777, -1.78, 0.629], [-5.036, -4.451, 0.629], [-2.518, -3.561, 1.888], [-3.777, -6.231, 1.888], [-5.036, -3.561, 1.888], [-6.294, -6.231, 1.888], [0.0, 0.0, 1.888], [-1.259, -2.67, 1.888], [-2.518, 0.0, 1.888], [-3.777, -2.67, 1.888], [-1.259, -1.78, 3.147], [-2.518, -4.451, 3.147], [-3.777, -1.78, 3.147], [-5.036, -4.451, 3.147], [-6.294, -5.341, 3.147], [-5.036, -0.89, 3.147], [-3.777, -5.341, 3.147], [-2.518, -0.89, 3.147], [-6.293, -6.233, 4.403], [-1.26, -2.668, 4.404], [-3.776, -6.232, 4.402], [-5.038, -3.564, 4.408], [-3.781, -2.672, 4.403], [-2.516, -7.121, 4.404], [-2.518, -3.56, 4.407], [-5.033, -7.123, 4.404], [-6.298, -5.342, 5.668], [-1.261, -1.777, 5.67], [-3.779, -1.777, 5.668], [-5.039, -4.462, 5.669], [-3.778, -5.342, 5.668], [-2.52, -4.458, 5.672], [-2.52, -0.894, 5.669], [-5.039, -0.895, 5.668], [-5.047, -3.548, 6.896], [-2.522, -3.542, 6.9], [-1.266, -2.688, 6.899], [-6.293, -6.252, 6.9], [-5.032, -7.102, 6.9], [-2.516, -7.107, 6.9], [-3.786, -2.7, 6.891], [-3.773, -6.252, 6.9], [-1.269, -2.105, 7.825], [-5.051, -4.138, 7.817], [-6.289, -5.665, 7.825], [-2.525, -4.132, 7.824], [-3.769, -5.667, 7.827], [-2.514, -0.566, 7.826], [-5.034, -0.574, 7.824], [-3.785, -2.116, 7.819], [-4.419, -5.232, 10.72], [-1.902, -0.963, 10.72], [-1.903, -3.81, 10.72], [-4.418, -2.384, 10.721], [-6.937, -6.656, 10.722], [-1.039, -2.404, 12.74], [-6.075, -5.252, 12.74], [-3.557, -6.678, 12.74], [-3.557, -3.83, 12.74], [-3.558, -0.981, 12.74], [-4.47, -5.187, 14.995], [-1.952, -3.763, 14.996], [-4.47, -2.339, 14.996], [-1.952, -0.914, 14.995], [-6.987, -6.611, 14.996], [-6.104, -5.187, 17.091], [-3.587, -3.763, 17.091], [-1.069, -2.338, 17.091], [-3.587, -0.914, 17.091], [-3.587, -6.611, 17.091], [-4.485, -5.246, 19.33], [-1.967, -3.822, 19.33], [-4.485, -2.397, 19.33], [-1.967, -0.973, 19.33], [-7.003, -6.67, 19.33], [-6.12, -5.244, 21.425], [-3.602, -3.82, 21.425], [-1.085, -2.395, 21.425], [-3.603, -0.971, 21.425], [-3.603, -6.668, 21.425]]}}], "notes_on_the_results": {"notes": ["at hole barriers under 0.59 eV the Fermi level is inside r²SCAN's own valence band, whose holes may hold the barrier up"]}, "run_times": ["structure search with the learned potential PET-MAD, 2 runs (168 to 264 atoms): 2,304 to 3,083 s each on 16 vCPUs (AMD EPYC).", "r²SCAN relaxation in our DFT code, 2 runs (168 to 264 atoms): 294 to 773 s each on 16 vCPUs (AMD EPYC).", "r²SCAN single point in our DFT code, 2 runs (168 to 264 atoms): 381 to 2,353 s each on 16 vCPUs (AMD EPYC, Intel Xeon)."]}